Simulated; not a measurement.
{"formula": "Eu", "space_group": "Cmme", "property": "the elastic constants, and the bulk, shear and Young's moduli, in HSE06", "method": {"name": "small strains in HSE06, starting from the crystal as relaxed in HSE06", "program": "dft", "run_in": "HSE06", "by_quantity": ["elastic constant C₁₁, elastic constant C₁₂, elastic constant C₁₃, elastic constant C₃₃, elastic constant C₄₄, elastic constant C₆₆: HSE06; in the listed cell's axes, as a mean over any domains of the calculated Cmme structure"], "in_general": "The crystal is relaxed in HSE06, with D3 dispersion if its ground state is in HSE06+D3 or has layers, chains or molecules, and strained slightly along each independent direction, in its magnetic order. Each cell's atoms are relaxed on a coarse k-mesh, and r²SCAN's change of stress on a fine one corrects for that, except in magnetic, correlated or nearly gapless insulators. The moduli are Hill's means at 0 K. The DFT code relaxes the crystal and each strained cell's atoms, and gives the stresses. Our own scripts combine them and fit the constants."}, "caution": "Some of these results are doubtful; see the notes after them.", "values": {"bulk_modulus_in_HSE06_in_GPa": 12, "shear_modulus_in_HSE06_in_GPa": 9, "Young's_modulus_in_HSE06_in_GPa": 22}, "structure": {"cell": {"a": 4.83, "b": 6.469, "c": 6.367}, "sites": [["Eu", "4g", 0, 0.25, 0.2404]], "relaxed_in": "HSE06", "starting_structure": "a measured one from the Crystallography Open Database"}, "notes_on_the_results": {"notes": ["The DFT code strained the relaxed crystal in HSE06. Its largest moment is 7.26 μB. Its stresses are corrected for a coarse k-mesh by runs of r²SCAN. r²SCAN has next to no gap there, so that correction is rough.", "Elastic constants in GPa (atoms relaxed under strains of about 2%, x along a and y in the plane of a and b): C₁₁ = 16.2, C₁₂ = 9.8, C₁₃ = 10.3, C₂₂ = 28.1, C₂₃ = 0.5, C₃₃ = 26.0, C₄₄ = 5.1, C₅₅ = 16.6, C₆₆ = 18.2.", "A polycrystal, by Hill's mean: bulk modulus 12.4 GPa, shear modulus 9.2 GPa, Young's modulus 22.2 GPa, Poisson's ratio 0.20. The crystal is so anisotropic that the mean is only a rough guide, since Reuss's and Voigt's bounds put the shear modulus between 7.2 and 11.3 GPa.", "With 243 k-points on the coarse mesh in place of 128, the bulk and shear moduli are 12.4 and 9.3 GPa, and single strains' stiffnesses move by up to 4%.", "Held at the hybrid's lattice and not its own, and with its atoms relaxed, r²SCAN gives a bulk modulus of 8.9 GPa and a shear modulus of 7.9 GPa."], "on_the_method": {"caveats": ["The DFT code strained the relaxed crystal in HSE06. Its largest moment is 7.26 μB. Its stresses are corrected for a coarse k-mesh by runs of r²SCAN.", "r²SCAN has next to no gap there, so that correction is rough.", "With 243 k-points on the coarse mesh in place of 128, the bulk and shear moduli are 12.4 and 9.3 GPa, and single strains' stiffnesses move by up to 4%."]}}, "run_times": {"this_calculation": ["r²SCAN relaxation in a fixed cell for the elastic constants, 7 runs (4 atoms, 1,944 k-points, spin-polarised): from 2.5 min to 7.4 min (both of those: 3 steps) on 16 vCPUs, summing to 32 min.", "HSE06 relaxation in a fixed cell for the elastic constants, 7 runs (4 atoms, 128 k-points, spin-polarised): from 8.7 min (4 steps) to 15 min (3 steps) on 16 vCPUs, summing to 85 min.", "r²SCAN single point for the elastic constants, 13 runs (4 atoms, spin-polarised): from 30 s (128 k-points) to 97 s (243 k-points) on 4 vCPUs (Intel Xeon), summing to 11 min.", "r²SCAN single point for the elastic constants, 7 runs (4 atoms, 1,944 k-points, spin-polarised): 41 s to 2.0 min each on 16 vCPUs, summing to 10 min.", "HSE06 single point for the elastic constants, 6 runs (4 atoms, 243 k-points, spin-polarised): 4.2 to 7.5 min each on 32 vCPUs, summing to 36 min.", "Together these used 53 vCPU-hours."]}}